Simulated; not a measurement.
{"formula": "SrZrO3", "space_group": "P4/mbm", "property": "core-level binding energy in X-ray photoemission", "of": {"line": "Zr 3d5/2"}, "method": {"name": "HSE06 without the valence electrons' spin–orbit coupling, with a core electron taken out of one atom in a supercell of 40 atoms, and the valence electrons relaxed (ΔSCF)", "program": "dft", "known_error": "In our tests without moments, this calculation in HSE06 put 15 measured lines of elements past Ti too low by 0.4 to 2.8 eV, so only differences between one element's crystals should be set against measurements."}, "notes": ["The hole leaves the supercell charged. The DFT code adds 0.59 eV for its periodic images, with the electrons' permittivity of 4.2 to 4.3 that it gives in r²SCAN.", "Counted from the valence band's top, an energy tells as much of that top as of the atom's charge, and a spectrum that is counted from the Fermi level would lie higher.", "The energies are the calculation's own, with no measured line to set their scale. In the supercell, the DFT code's search for a lower state of the electrons was off. Satellites, vibrations and surfaces are left out.", "The remaining notes are on the crystal's structure and ground state.", "The gap in r²SCAN is typically 20 to 30% too narrow, by our tests."], "structure": {"cell": {"a": 5.775, "c": 4.185}, "sites": [["Sr", "2c", 0, 0.5, 0.5], ["Zr", "2a", 0, 0, 0], ["O", "2b", 0, 0, 0.5], ["O", "4g", 0.1941, 0.6941, 0]], "relaxed_in": "r²SCAN", "starting_structure": "a calculated one from the Open Quantum Materials Database"}, "values": {"binding_energy_from_the_valence_band_top_eV": 177.51, "counted_from": "the valence band's top"}, "ground_state": {"method": "r²SCAN", "program": "dft", "energy_above_hull_meV_per_atom": 17, "magnetic_order": "none"}, "notes_on_the_results": {"notes": ["The same calculation in plain r²SCAN gives 179.37 eV. Part of that difference is the core's own, and alike in all of the element's crystals.", "The remaining notes are on the crystal's structure and ground state.", "The crystal's relaxation began in space group Pmc2_1 with 10 atoms in the primitive cell, and ended within 0.03 Å of the higher symmetry of space group P4/mbm.", "The crystal lies 17 meV per atom above another structure of this formula, a measured one (COD 1528398) in space group Pnma."]}, "run_times": {"this_property": ["HSE06 single point (10 atoms, 32 k-points): 17 s on 16 vCPUs (Intel Xeon).", "r²SCAN DFPT permittivity and Born charges with their ground state (10 atoms, 72 k-points, further k-points of its own for the field's response): 21 s on 16 vCPUs (Intel Xeon).", "pydefect, image-charge correction: 1 s on 4 vCPUs (Intel Xeon).", "HSE06 ΔSCF core-level binding energy from a ground state and a spin-polarised core-hole run (40 atoms, 2×2×2 k-mesh): 6.8 min on 16 vCPUs (Intel Xeon).", "r²SCAN single point (10 atoms, 32 k-points): 9 s on 4 vCPUs (Intel Xeon).", "r²SCAN ΔSCF core-level binding energy from a ground state and a spin-polarised core-hole run (40 atoms, 2×2×2 k-mesh): 37 s on 16 vCPUs (Intel Xeon).", "Together these used 2.2 vCPU-hours."]}}